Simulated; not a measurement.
{"formula": "Ag7MgF12", "space_group": "R-3", "property": "magnetic ground state among collinear orders", "method": {"name": "r²SCAN", "program": "dft", "known_error": "On oxides and halides that come out as metals without a U in our tests, it told rightly whether a magnet has a net moment or is an antiferromagnet in 25 of 44, and gave moments to 32 of 38 that have no magnetic order. Its competing phases and elements may have used one too. Put on one zero, their energies agreed within 0.13 meV per atom in nine of ten, but about one magnetic run in fifty ended in another state."}, "notes": ["The moments are spins alone, and a site's is that within a sphere whose radius is about 0.4 of its atom's shortest bond.", "A label such as Ag1 counts that element's sites, in the structure's order.", "Without a U, r²SCAN can turn an insulating oxide or halide with moments into a metal.", "r²SCAN can give a metal moments that are too large, or that the real one lacks, and can choose the wrong order."], "caution": "Some of these results are doubtful; see the notes after them.", "values": {"magnetic_order": "ferromagnetic", "kind_of_order_is_decided_in_this_method": false, "net_moment_μB_per_formula_unit": 3.0, "magnetisation_T": 0.086, "site_moments_μB": {"Ag1": 0.12, "Ag2": 0.3, "F1": 0.14, "F2": 0.05}, "spin_polarisation_at_fermi_level_percent": -94, "whole_band_gap_of_the_insulating_spin_eV": 2.24, "list_of_orders": [{"order": "parallel spins", "energy_meV_per_magnetic_atom": 0}, {"order": "spins opposed in 2/3 of the Ag2–Ag2 pairs at 3.36 Å and none at 4.29 Å", "energy_meV_per_magnetic_atom": 5.1}, {"order": "spins opposed in 2/3 of the Ag2–Ag2 pairs at 3.36 Å and 2/3 at 4.29 Å", "energy_meV_per_magnetic_atom": 6.0}, {"order": "spins opposed in all of the Ag2–Ag2 pairs at 3.36 Å and none at 4.29 Å", "energy_meV_per_magnetic_atom": 7.3}]}, "structure": {"cell": {"a": 15.442, "c": 5.908}, "sites": [["Ag", "3a", 0, 0, 0], ["Ag", "18f", 0.0766, 0.2457, 0.5075], ["Mg", "3b", 0, 0, 0.5], ["F", "18f", 0.0466, 0.6032, 0.0177], ["F", "18f", 0.0463, 0.9265, 0.6949]], "relaxed_in": "r²SCAN", "starting_structure": "a calculated one from the Alexandria database"}, "ground_state": {"method": "r²SCAN", "program": "dft", "energy_above_hull_meV_per_atom": 103}, "notes_on_the_results": {"notes": ["By their coarse meshes of k-points, the list's energies can be several meV off.", "The polarisation is averaged over about 0.1 eV, and is negative since it favours the minority spin.", "The magnetic order is undecided, since the lowest states are too close to rank with confidence. One of them has a net moment of 0.9 μB per formula unit, and the values are for another. The pairs that F bridges at over 140° are Ag–F–Ag at 4.29 Å (158°).", "This is the lowest state found from ten collinear starts. The list's distances and energies, per magnetic atom, are from rougher runs with fewer k-points, on the structure relaxed from parallel spins. With the two compared states relaxed and with the full k-points, the best other state lies 3.5 meV per magnetic atom higher. The list leaves out the state without moments, which lies at +14.1. The atoms that count as magnetic here are 6/7 of the Ag.", "The ground state's Fermi level lies about 0.6 eV below a gap of about 1.5 eV, with 3 holes between them for every 20 atoms. It is a half-metal, with its gap in the majority spin. The polarisation's average reaches an edge of that gap, so the polarisation isn't a half-metal's 100% in the other spin, and the crystal may only be near one."]}}